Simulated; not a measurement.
{"formula": "SnS2", "space_group": "R-3m", "property": "Raman spectrum", "method": {"name": "harmonic modes at Γ, from force constants by displacements in r²SCAN+rVV10, and Born charges and Raman tensors by perturbation theory in r²SCAN, with Placzek's formula for a powder's areas at 532 nm and 300 K, off resonance", "program": "The DFT code, with our own scripts for the modes, their symmetries and their areas", "known_error": "In our tests on 40 insulators, half of 110 measured Raman lines were met within 1.4%, and nine in ten within 7%; the line of largest area was the one that is measured strongest in 8 of 10 crystals (whose spectra we took from memory), and no efficiency was set against a measured one."}, "notes": ["Strongest means of largest area. Widths aren't calculated, and a narrow line may stand taller.", "Only a few kinds of bond are examined in naming a mode's motion, so it may also stretch others.", "The values leave out spin–orbit coupling.", "The remaining notes are on the crystal's structure and ground state.", "The gap in r²SCAN+rVV10 is typically 20 to 30% too narrow, by our tests."], "caution": "Some of these results are doubtful; see the notes after them.", "structure": {"cell": {"a": 3.661, "c": 53.699}, "sites": [["Sn", "3a", 0, 0, 0], ["Sn", "6c", 0, 0, 0.4445], ["S", "6c", 0, 0, 0.1385], ["S", "6c", 0, 0, 0.2494], ["S", "6c", 0, 0, 0.3606]], "relaxed_in": "r²SCAN+rVV10", "starting_structure": "a calculated one from the Materials Cloud three-dimensional crystals database, as copied in the data set Massive Atomic Diversity"}, "values": {"lines_allowed_by_symmetry": 8, "strongest_line_cm-1": 317, "strongest_line_percent_of_area": 98, "strongest_line_efficiency_1e-9_per_cm_per_sr": 6200, "total_efficiency_1e-9_per_cm_per_sr": 6400, "lines": [{"frequency_cm-1": 23, "symmetry": "Eg", "area_percent_of_strongest": null, "kinetic_energy_and_motion": "Sn 67%, S 33%"}, {"frequency_cm-1": 39, "symmetry": "A1g", "area_percent_of_strongest": null, "kinetic_energy_and_motion": "Sn 66%, S 34%"}, {"frequency_cm-1": 201, "symmetry": "Eg", "area_percent_of_strongest": "<1", "kinetic_energy_and_motion": "S 95%"}, {"frequency_cm-1": 208, "symmetry": "Eg", "area_percent_of_strongest": 1, "kinetic_energy_and_motion": "S 99%"}, {"frequency_cm-1": 216, "symmetry": "Eg", "area_percent_of_strongest": "<1", "kinetic_energy_and_motion": "S 73%, Sn 27%; stretches Sn–S"}, {"frequency_cm-1": 314, "symmetry": "A1g", "area_percent_of_strongest": "<1", "kinetic_energy_and_motion": "S 100%"}, {"frequency_cm-1": 317, "symmetry": "A1g", "area_percent_of_strongest": 100, "kinetic_energy_and_motion": "S 100%"}, {"frequency_cm-1": 361, "symmetry": "A1g", "area_percent_of_strongest": "<1", "kinetic_energy_and_motion": "S 66%, Sn 34%; stretches Sn–S"}], "optical_modes_by_where_symmetry_allows_them": {"Raman": "4A1g + 4Eg", "infrared": "4A2u + 4Eu"}, "mean_electronic_permittivity": 6.69}, "measured": ["Measured on SnS2 (P-3m1): electronic permittivity 7.6 (in the basal plane, infrared reflectivity).", "Measured on SnS2 (P-3m1): electronic permittivity 5.7 (along c)."], "ground_state": {"method": "r²SCAN+rVV10", "program": "dft", "energy_above_hull_meV_per_atom": 0, "magnetic_order": "none"}, "notes_on_the_results": {"notes": ["Its lines under 50 cm⁻¹ aren't counted among the strongest, in the shares or in the efficiencies. They lie close to the laser's own line, and their areas go nearly as the inverse square of an unsure frequency. As calculated, and in percent of the strongest line above 50 cm⁻¹, those areas are 5 at 23 and under 1 at 39 cm⁻¹.", "In the vibration at 317 cm⁻¹, with the largest move of an atom taken as 0.1 Å, the first-order changes of length include +0.05 to +0.06 Å for Sn–S (2.57 Å long).", "For the three strongest lines above 50 cm⁻¹, the sites with at least 15% of the kinetic energy are: S3 (37%), S2 (32%) and S1 (31%) in the A1g line at 317 cm⁻¹; S3 (52%), S2 (32%) and S1 (15%) in the Eg line at 208 cm⁻¹; S3 (46%) and S2 (43%) in the Eg line at 201 cm⁻¹. An element's sites are numbered in the structure's order.", "With a least direct gap of only 1.97 eV in r²SCAN+rVV10, the Raman strengths are rough, and in our test a gap of 1.2 eV gave ZnO the wrong strongest line. They grow fast as a gap narrows, so any error in the gap shows in them, and a laser of 2.33 eV that is near the real gap, or above it, gives other strengths, by resonance.", "A separate calculation of its harmonic spectrum, by frozen waves, found no imaginary mode at its own wavevectors."]}, "run_times": {"this_property": ["r²SCAN+rVV10 finite-difference Γ-point phonons with their ground state (9 atoms, 100 k-points): 4 s on one H100 GPU.", "r²SCAN DFPT permittivity and Born charges with their ground state (9 atoms, 100 k-points, further k-points of its own for the field's response): 49 s on 4 vCPUs (Intel Xeon 6975P-C).", "r²SCAN DFPT Raman tensors and χ⁽²⁾ with their ground state (9 atoms, 49 k-points, 392-point k-mesh for the density and further k-points of its own for the field's response): 2.0 min on 16 vCPUs (AMD EPYC).", "Together these used 36 vCPU-minutes and 4 s of an H100."]}}